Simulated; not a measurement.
{"formula": "SrZnF6", "space_group": "P-1", "property": "magnetic ground state among collinear orders", "method": {"name": "r²SCAN", "program": "dft", "known_error": "On insulators without a U in our tests, it told rightly whether a magnet has a net moment or is an antiferromagnet in 124 of 135, missed measured ordered moments by 0.4 μB on average, and gave an order to 9 of 22 that really have none. Its competing phases and elements may have used any of our builds. Put on one zero, their energies agreed within 0.13 meV per atom in nine of ten, but about one magnetic run in fifty ended in another state."}, "notes": ["The moments are spins alone, and a site's is that within a sphere whose radius is about 0.4 of its atom's shortest bond.", "A label such as F1 counts that element's sites, in the structure's order.", "Where the moments lie on non-metals, the gap in r²SCAN can be far narrower than a hybrid functional's."], "caution": "Some of these results are doubtful; see the notes after them.", "structure": {"cell": {"a": 4.292, "b": 4.851, "c": 5.162, "alpha": 79.33, "beta": 91.16, "gamma": 82.56}, "sites": [["Sr", "1a", 0, 0, 0], ["Zn", "1h", 0.5, 0.5, 0.5], ["F", "2i", 0.1321, 0.7353, 0.6228], ["F", "2i", 0.2133, 0.4367, 0.1971], ["F", "2i", 0.4618, 0.1652, 0.7553]], "relaxed_in": "r²SCAN", "starting_structure": "a calculated one from the Alexandria database"}, "values": {"magnetic_order": "ferromagnetic", "kind_of_order_is_decided_in_this_method": false, "net_moment_μB_per_formula_unit": 2.0, "magnetisation_T": 0.22, "site_moments_μB": {"Zn": 0.07, "F1": 0.44, "F2": 0.45, "F3": 0.07}, "list_of_orders": [{"order": "parallel spins", "energy_meV_per_magnetic_atom": 0}, {"order": "spins opposed in none of the F2–F2 pairs at 2.64 Å, none of the F1–F1 pairs at 2.73 Å and all of the F1–F2 pairs at 2.85 Å", "energy_meV_per_magnetic_atom": 0.3}, {"order": "spins opposed in all of the F2–F2 pairs at 2.64 Å, none of the F1–F1 pairs at 2.73 Å and none of the F1–F2 pairs at 2.85 Å", "energy_meV_per_magnetic_atom": 0.4}]}, "ground_state": {"method": "r²SCAN", "program": "dft", "energy_above_hull_meV_per_atom": 93}, "notes_on_the_results": {"notes": ["By their coarse meshes of k-points, the list's energies can be several meV off.", "The lowest orders that were compared lie within 1 meV per magnetic atom of each other, so in this method the crystal would order only below about 10 K, if at all, unless other pairs of spins couple more strongly.", "Started from a learned potential's guess instead, DFT relaxes the crystal into another form, with space group R-3 and 12.29 Å³ per atom, which is 6 meV per atom lower, and which the energy above the hull doesn't count. That form is ferromagnetic, with moments of up to 0.43 μB within atomic spheres.", "The magnetic order is undecided, since the lowest states are too close to rank with confidence. One of them has opposed spins and no net moment, and the values are for another.", "This is the lowest state found from 38 collinear starts. The list's distances and energies, per magnetic atom, are from rougher runs with fewer k-points, on the structure relaxed from parallel spins. With the full k-points, and relaxed only where that promised a gain, the best other state lies 0.3 meV per magnetic atom higher. The gap depends on the order: in r²SCAN and on the same k-points, another state, with opposed spins and no net moment, has a gap that is 0.27 eV wider. The list leaves out further states, from +0.4 up. The atoms that count as magnetic here are 2/3 of the F."]}}